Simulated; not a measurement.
{"step": "Ti(CH3)Cl3* → TiCl3* + CH3*", "covered_by": "C*, 15 in the cell, or 10.7 a nm²", "face": "Al₃Ti(110)", "about": "Part of a network of reactions for the thermal atomic layer deposition of Al3Ti on itself. The slab was cut from the crystal at rev-vdW-DF2's lattice (a = 3.833, c = 8.610 Å), and is 8.1 Å thick, with its lowest 57% of atoms held and Al outermost. In rev-vdW-DF2 it had the lowest surface energy of 23 endings of 9 low-index faces that aren't polar, each in its smallest cell, at chemical potentials midway between those of the film's equilibria with its two neighbouring solids. In rev-vdW-DF2's tests of this slab with Cl, CO and an adatom, a finer k-mesh than the energies' moved an energy of adsorption by up to 0.03 eV (1.9%), a wider cell (where the site was the same) by 0.007 eV (0.5%), and more held layers by 0.07 eV (4.5%), where the percentages are of those energies' mean size.", "method": "Plane-wave PAW DFT in our DFT code. rev-vdW-DF2 made the structures and vibrations, from starts that learned potentials proposed, and r²SCAN+rVV10, optB88-vdW and RPBE are single points on those structures. optB88-vdW is close kin to rev-vdW-DF2, so their agreement shows little. RPBE has no dispersion, so it binds large fragments too weakly, to the slab and to each other. A star marks what is adsorbed. Energies are electronic, with no zero-point energy unless they say so. PET-MAD ran with D3 dispersion. The slab is Al66Ti18, with its lowest 48 atoms held, in a cell of 1.40 nm² by 25 Å, with a dipole correction. Its k-mesh is 2×2 shifted for structures and 3×3 shifted for energies, which are extrapolated from a Gaussian smearing of 0.2 eV. Each energy had a search for lower electronic states. rev-vdW-DF2's also tested for a magnet, and the other methods have spin only where it found one. In a bond or a structure the slab's atoms are marked (s) and the layer's (l), and z is from the slab's highest atom under the layer alone. Atoms count as bonded within 1.22 times the sum of their covalent radii plus 0.1 Å, and hollows of different stacking aren't told apart. Wavenumbers are with the slab held still, so by the reduced mass the stretch of a bond to one of its atoms is too low, by up to about half where that atom is much the lighter. The layer is held still too, so the stretch of a heavy atom's bond to one of its light atoms can be several times too low. The layer's copies are spectators, and whatever the equation names is added to them. Every structure has that same count, which stay whole on the slab but are arranged anew, and its energy is taken against the layer alone, as its own search arranged it, which needn't be the lowest way. What is added can squeeze the spectators into the rest of a small cell, which can cost more than on a wide face at this coverage. Only a metal atom that is added, bare or in a complex, may bond to spectators, and not if one of its ligands is their like. Any other bond to one counts as another species, and so as another step. Whether such a layer would form, or last at a process's temperature, isn't tested here. Each reactant and product is at its lowest found, in a cell of its own with the whole layer. But Ti(CH3)Cl3* was sought by landing the free molecule, so a lower form may lie behind a barrier. A path may pass through such a form, and the values still count from the given one.", "the_layer_alone_in_rev-vdW-DF2": {"copies_by_their_bonds": {"C to 4 Al and 1 Ti": 6, "C to 3 Al and 1 Ti": 4, "C to 4 Al and 2 Ti": 3, "C to 5 Al and 1 Ti": 2}, "copies_under_a_slab_atom": 9, "it_rebuilds_the_face": "It moves atoms of the slab by up to about 1.7 Å."}, "search": "The learned potential PET-MAD began 18 scans and 40 guesses with the bonds half made, tried tops in 80 further arrangements of the spectators, and refined the lowest. A further search put DFT's top on the clean face among the spectators. DFT tried only the lowest few paths, and a lower one may exist. Moves between sites, of the spectators too, are taken to be faster than the step.", "known_errors": ["Against 15 barriers of small molecules on Ru, Rh, Ir and NiAl, derived from measurements (three are those of functionals that match molecular beams, one of them RPBE), the mean absolute error was 0.41 eV (46% of the mean size) in rev-vdW-DF2, 0.50 (55%) in r²SCAN+rVV10, 0.35 (39%) in optB88-vdW and 0.16 (18%) in RPBE. On average rev-vdW-DF2 put the 7 from the gas 0.56 eV (77%) too low, the 5 splittings on the surface 0.29 eV (31%) too low and the 3 recombinations 0.28 eV (22%) too high. In rev-vdW-DF2, 29 differences between them of over 0.2 eV (0.87 on average) were 58% off, and 86% had the right sign. So rev-vdW-DF2 missed our pass mark (0.2 eV and 25%, with differences under 50% off and 85% right in sign). RPBE met it. Trends between faces are barely tested. No measured case had a halogen, a precursor or a large ligand, or was on Mo or a silicide.", "In all 26 whole reactions that were checked against tabulated enthalpies (of metal halides, carbonyls and RuO₄), all four methods put the way from the gaseous precursor to the film too far uphill, by a mean 1.6 to 1.9 eV a molecule (47% to 57% of the mean size). Their spread doesn't show this error, and how it's shared among the steps is unknown.", "That check is of clean faces. Among spectators only two values were checked, water's binding among O on Ru and CO's barrier to burning among O on Rh (with 0.44 of a layer, against the measured 0.5), and the mean absolute error was 0.18 eV (20% of the mean size) in rev-vdW-DF2, 0.33 (37%) in r²SCAN+rVV10, 0.18 (21%) in optB88-vdW and 0.27 (30%) in RPBE. These are too few for a pass.", "A lower arrangement may exist. A fragment that is no step's reactant has seldom had such a start.", "Of 161 random states and tops on covered faces, a search twice as long from another seed found one lower by over 0.1 eV for 29 (18%), by 1.12 eV at most, and only a higher one for 25. It found one for 1 of the 2 that had none.", "In 14 random cases with no spin in the narrower cells, VASP's r²SCAN+rVV10 gave the saddles' heights over their two ends within 0.008 eV of this program's on average (1.0% of their mean size), and 0.04 eV at worst."], "outcome": "The top is a saddle that was converged on DFT's forces, with a negative curvature along its mode. DFT relaxations from its two sides gave the structures before and after it. Those could stop at 0.05 eV/Å, so either may be a shelf and no true minimum.", "top_above_the_reactants_eV": {"covered": {"r²SCAN+rVV10": 0.66, "optB88-vdW": 0.57, "RPBE": 0.64}, "clean": {"rev-vdW-DF2": 0.63, "r²SCAN+rVV10": 0.59, "optB88-vdW": 0.64, "RPBE": 0.53}}, "top_above_the_free_molecule_eV": {"covered": {"rev-vdW-DF2": -3.35, "r²SCAN+rVV10": -3.71, "optB88-vdW": -3.42, "RPBE": -1.85, "range": "1.86 eV, 60% of their mean size (0.36 eV without RPBE)", "signs": "agree"}, "clean": {"rev-vdW-DF2": -1.61, "r²SCAN+rVV10": -1.74, "optB88-vdW": -1.61, "RPBE": -0.39}}, "top_above_the_products_eV": {"covered": {"r²SCAN+rVV10": 1.38, "optB88-vdW": 1.31, "RPBE": 1.74}, "clean": {"rev-vdW-DF2": 0.24, "r²SCAN+rVV10": 0.24, "optB88-vdW": 0.29, "RPBE": 0.39}}, "reaction_energy_eV": {"covered": {"rev-vdW-DF2": -0.72, "r²SCAN+rVV10": -0.71, "optB88-vdW": -0.74, "RPBE": -1.1, "range": "0.39 eV, 48% of their mean size (0.03 eV without RPBE)", "signs": "agree"}, "clean": {"rev-vdW-DF2": 0.39, "r²SCAN+rVV10": 0.35, "optB88-vdW": 0.35, "RPBE": 0.13}}, "rise_of_the_top_from_the_clean_face_eV": {"rev-vdW-DF2": -1.73, "r²SCAN+rVV10": -1.96, "optB88-vdW": -1.81, "RPBE": -1.46, "range": "0.50 eV, 29% of their mean size (0.23 eV without RPBE)", "signs": "agree"}, "rates": {"about": "By transition-state theory, at kT/h over the highest in free energy of the top and the two sides, with no tunnelling, diffusion or count of equivalent paths. Where two fragments meet, a constant is per site, and is to be multiplied by both coverages. The adsorbate's atoms vibrate harmonically on a rigid slab, with imaginary modes and those under 50 cm⁻¹ raised to that, which understates the entropy of what is loosely bound. They leave out the layer's own vibrations and the entropy of its arrangements.", "°C": [200, 300, 400], "forward": {"rev-vdW-DF2_zero_point_change_to_the_top_eV": -0.03, "rev-vdW-DF2_prefactor_over_the_top_at_300_°C_per_s": "2.6e+13", "log10_rate_constant_per_s": {"rev-vdW-DF2": [7.3, 8.4, 9.2], "r²SCAN+rVV10": [6.6, 7.8, 8.7], "optB88-vdW": [7.6, 8.7, 9.4], "RPBE": [6.8, 8.0, 8.9], "range": [1.0, 0.9, 0.7], "range_without_RPBE": [1.0, 0.9, 0.7]}}, "backward": {"rev-vdW-DF2_zero_point_change_to_the_top_eV": -0.01, "rev-vdW-DF2_prefactor_over_the_top_at_300_°C_per_s": "1.5e+12", "log10_rate_constant_per_s": {"rev-vdW-DF2": [-1.7, 0.7, 2.4], "r²SCAN+rVV10": [-2.4, 0.2, 2.0], "optB88-vdW": [-1.7, 0.8, 2.5], "RPBE": [-6.2, -3.0, -0.7], "range": [4.5, 3.8, 3.2], "range_without_RPBE": [0.7, 0.6, 0.5]}}, "from_the_gas": {"about": "Of an ideal gas that is trapped at every collision, and then either leaves or takes this step, on 15 sites a nm². It assumes a free way to where the path begins, which may be a ready hole in the layer, so the real chance may be orders of magnitude lower.", "collisions_per_site_and_s_at_10_Pa": [6200.0, 5600.0, 5200.0], "log10_chance_per_collision_if_the_way_in_is_free": {"rev-vdW-DF2": [0.0, 0.0, 0.0], "r²SCAN+rVV10": [0.0, 0.0, 0.0], "optB88-vdW": [0.0, 0.0, 0.0], "RPBE": [0.0, 0.0, 0.0], "range": [0.0, 0.0, 0.0], "range_without_RPBE": [0.0, 0.0, 0.0]}}}, "in_rev-vdW-DF2": {"apart": {"Ti(CH3)Cl3*": "Ti to 2 Al; C to 1 Al; Cl to 1 Al (×3); Ti to a spectator's C", "TiCl3*": "Ti to 5 Al; Cl to 1 Al (×2); Ti to a spectator's C (×2)", "CH3*": "C to 1 Al"}, "along_the_path": {"before": {"eV_against_the_top_on_the_structures_mesh": -0.43, "parting_Ti1–C2_Å": 2.46, "bonded": "Ti to 2 Al; C to 1 Al; Cl to 1 Al (×3); Ti to a spectator's C"}, "top": {"eV_against_the_top_on_the_structures_mesh": 0.0, "parting_Ti1–C2_Å": 3.43, "bonded": "Ti to 4 Al; C to 1 Al; Cl to 1 Al (×3); Ti to a spectator's C"}, "after": {"eV_against_the_top_on_the_structures_mesh": -0.29, "parting_Ti1–C2_Å": 4.03, "bonded": "Ti to 3 Al; C to 1 Al; Cl to 1 Al (×2); Ti to a spectator's C"}}, "at_the_top": {"bonds_to_the_slab_Å": {"Ti1–Al(s)": [2.92, 3.08, 3.14, 3.15], "C2–Al(s)": [2.0], "Cl6–Al(s)": [2.47], "Cl7–Al(s)": [2.32], "Cl8–Al(s)": [2.37]}, "own_bonds_Å": {"C2–H3": 1.11, "C2–H4": 1.11, "C2–H5": 1.1, "Ti1–Cl6": 2.39, "Ti1–Cl7": 2.47, "Ti1–Cl8": 2.4}, "bader_charge_e": "not given, as its basins were doubtful", "work_function_eV": {"the_layer_alone": 4.18, "with_it": 4.22}, "moment_of_the_cell_μB": 1.15, "wavenumbers_cm-1": "99i 57 63 81 89 104 128 137 169 178 200 213 275 310 327 468 609 628 1193 1369 1385 2879 2926 2997", "to_the_nearest_spectators_Å": ["Ti1–C(l) 1.95", "Cl6–C(l) 3.24", "C2–C(l) 3.42"], "structure_Å": "Ti1 0.00 0.00 1.31; C2 2.35 2.47 1.71; H3 3.44 2.41 1.89; H4 1.91 1.78 2.45; H5 2.03 3.49 1.98; Cl6 -1.94 -1.37 1.62; Cl7 -0.99 2.21 1.78; Cl8 1.38 -1.81 2.08; Al(s) -0.37 0.49 -1.71; Al(s) 1.47 -1.97 -0.27; Al(s) -1.50 -1.82 -0.77; Al(s) 1.86 2.05 -0.19; Al(s) -1.04 3.08 -0.37; C(l) 1.05 0.12 -0.32; C(l) -2.79 -3.36 -0.79; C(l) 3.49 1.69 -1.42"}}, "doubts": ["The barrier to getting through the layer from the gas has no estimate here, and may be what limits this step.", "Some of these results are doubtful; see the notes after them."], "notes_on_the_results": {"doubts": ["Ti(CH3)Cl3*, with the layer, moves an atom of the slab by about 1.56 Å, so it doesn't simply lie on the face as that was cut.", "In rev-vdW-DF2 1 of 6 starts of Ti(CH3)Cl3* didn't stay as they were. The lowest of those became TiCl2* + CH3* + Cl*, 1.94 eV above the given state, which may be short-lived.", "On PET-MAD 28 of 112 starts of Ti(CH3)Cl3* broke up, so it may split where it reaches the slab, as most of those starts put it in a ready hole in the layer. Its state is only the lowest that stayed whole.", "TiCl3*, with the layer, moves an atom of the slab by about 1.6 Å, so it doesn't simply lie on the face as that was cut.", "In TiCl3* one Ti–Cl bond is 2.95 Å, against another's 2.29, so that ligand has nearly left.", "TiCl3* on the clean face has a moment in r²SCAN+rVV10 that differs from rev-vdW-DF2's by over 2 μB, so that energy may include the slab's own magnetism.", "CH3*, with the layer, moves an atom of the slab by about 2.07 Å, so it doesn't simply lie on the face as that was cut.", "The top, with the layer, moves an atom of the slab by about 1.65 Å, so it doesn't simply lie on the face as that was cut.", "The clean face's top had the program's warning on its electronic state: unconfirmed state."]}, "run_times": ["a search for a fragment's layers with the learned potential PET-MAD (108 atoms): 3,898 s on 16 vCPUs (AMD EPYC).", "anneals by molecular dynamics, and relaxations with a learned potential, and not DFT (99 atoms): 114 s on one shared H100.", "relaxations with a learned potential, and not DFT (99 atoms): 2 s on one shared H100.", "rev-vdW-DF2 relaxation of a slab in our DFT code, 5 runs (99 atoms): 74 to 144 s each on 16 vCPUs (AMD EPYC).", "rev-vdW-DF2 single point on a slab in our DFT code, with a search for lower electronic states, 3 runs (99 atoms): 22 to 460 s each on 16 vCPUs (AMD EPYC, Intel Xeon).", "a search for a fragment's poses with the learned potential PET-MAD (92 atoms): 869 s on 16 vCPUs (Intel Xeon).", "a search for a step's saddles with the learned potential PET-MAD, 3 runs (92 to 107 atoms): 1,118 to 3,908 s each on 16 vCPUs (AMD EPYC, Intel Xeon).", "a search for a fragment's poses among spectators with the learned potential PET-MAD (107 atoms): 1,965 s on 16 vCPUs (AMD EPYC).", "rev-vdW-DF2 search for a saddle and its ends in our DFT code, with the learned potential PET-MAD choosing the steps (107 atoms): 1,208 s on 16 vCPUs (AMD EPYC).", "r²SCAN+rVV10 single point on a slab in our DFT code, with a search for lower electronic states (99 atoms): 268 s on 16 vCPUs (Intel Xeon).", "optB88-vdW single point on a slab in our DFT code, with a search for lower electronic states (99 atoms): 38 s on 16 vCPUs (AMD EPYC).", "RPBE single point on a slab in our DFT code, with a search for lower electronic states (99 atoms): 88 s on 16 vCPUs (Intel Xeon).", "rev-vdW-DF2 single point on a slab in our DFT code, with a search for lower electronic states (107 atoms): 109 s on 32 vCPUs (AMD EPYC).", "r²SCAN+rVV10 single point on a slab in our DFT code, with a search for lower electronic states (107 atoms): 269 s on 32 vCPUs (AMD EPYC).", "optB88-vdW single point on a slab in our DFT code, with a search for lower electronic states (107 atoms): 214 s on 32 vCPUs (Intel Xeon).", "RPBE single point on a slab in our DFT code, with a search for lower electronic states (107 atoms): 116 s on 32 vCPUs (AMD EPYC).", "rev-vdW-DF2 force constants of an adsorbate by finite differences in our DFT code, 2 runs (107 atoms): 662 to 670 s each on 16 vCPUs (AMD EPYC)."]}